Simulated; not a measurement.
{"formula": "GdCuSb2", "space_group": "P4/nmm", "property": "orbital make-up of the electronic states", "method": {"name": "r²SCAN, with Löwdin's projections of the states", "program": "our DFT code", "known_error": "In our tests on 61 crystals, our DFT code and VASP agreed within 0.05 eV on a centre and 1 point on a share nine times in ten, but another choice of orbitals often changes a share by 10 to 60% of itself, and typically moves a centre by 0.1 eV, or by 0.3 for an early metal's d and 0.7 for a metal's p."}, "notes": ["Our DFT code projects the states on free atoms' orbitals, made orthogonal by Löwdin's method, and our own script averages over energy, so counts and shares are approximate.", "A shell's centre is the mean energy of the middle 80% of its filled states, over all its element's atoms, and its marks are the means around their 10% and 90% points. Its count includes its share of the bonds, so a formally empty shell has one too.", "r²SCAN puts Gd's filled 4f states about 3 eV too high, and its empty ones too low.", "Energies are from the Fermi level, and states are counted down to −12 eV, or −17 for Gd 5d, Sb 5s and Sb 5p. A shell may have gaps between its marks, so its centre is a mean and needn't be a level. Weight in a distant band can pull a mark far out, and the centre too.", "Densities of states are of both spins, and are converged to about 5%, except beside narrow peaks and in dips. Those at the Fermi level are averaged over about 0.1 eV, so beside a steep edge they take in its tail.", "The rest of the states lies in shells that aren't named, such as most elements' outer s, or in no orbital, as between the atoms. Most metals' empty p shells aren't projected on, so their neighbours' counts and shares take in part of that weight.", "The d shell of Gd is wide enough to take in part of the neighbours' states, so its weight in the filled states and at the Fermi level can be too high.", "These states are calculated without spin–orbit coupling, which would split Gd 4f and Sb 5p.", "The remaining notes are on the crystal's structure and ground state.", "r²SCAN can choose the wrong magnetic order in a metal."], "caution": "The crystal's structure or ground state is in some doubt; see the notes after the results.", "structure": {"origin_choice": 2, "cell": {"a": 4.284, "c": 10.089}, "sites": [["Gd", "2c", 0.25, 0.25, 0.2522], ["Cu", "2a", 0.75, 0.25, 0], ["Sb", "2b", 0.75, 0.25, 0.5], ["Sb", "2c", 0.25, 0.25, 0.845]], "relaxed_in": "r²SCAN", "starting_structure": "a calculated one from the Materials Project"}, "values": {"filled_shells": {"Gd 5d": {"electrons_per_atom": 2.3, "centre_eV": -2.86, "lower_mark_eV": null, "upper_mark_eV": -0.7}, "Gd 4f": {"electrons_per_atom": 7.1, "centre_eV": -5.67, "lower_mark_eV": -5.7, "upper_mark_eV": -5.6}, "Cu 3d": {"electrons_per_atom": 9.8, "centre_eV": -3.18, "lower_mark_eV": -4.1, "upper_mark_eV": -2.1}, "Sb 5s": {"electrons_per_atom": 1.6, "centre_eV": -9.61, "lower_mark_eV": -11.3, "upper_mark_eV": -4.8}, "Sb 5p": {"electrons_per_atom": 3.6, "centre_eV": -3.12, "lower_mark_eV": -6.0, "upper_mark_eV": -0.8}}, "states_at_the_fermi_level_per_eV_per_atom": 0.3, "mean_states_per_eV_per_atom_in_ranges_from_the_fermi_level": {"−1.5 to 0 eV": 0.47, "−0.3 to 0 eV": 0.32, "0 to 0.3 eV": 0.22, "0 to 1.5 eV": 1.14}, "shares_at_the_fermi_level_percent": {"Sb 5p": 58, "Gd 5d": 19, "Cu 3d": 8, "Gd 4f": 6, "Sb 5s": 4, "the rest": 5}, "states_at_the_fermi_level_per_eV_per_atom_of_its_element": {"Gd 5d": 0.22, "Gd 4f": 0.071, "Cu 3d": 0.098, "Sb 5s": 0.024, "Sb 5p": 0.35}}, "ground_state": {"method": "r²SCAN", "program": "our DFT code", "energy_above_hull_meV_per_atom": 0, "magnetic_order": "antiferromagnetic", "kind_of_order_is_decided_in_this_method": false}, "notes_on_the_results": {"notes": ["Part of Gd 5d lies far down, among the s bands, which pull its lower mark down to −8.5 eV, so that isn't given as a value.", "Within 1.5 eV of the Fermi level the density of states, per eV and atom and averaged over about 0.1 eV, is highest (6.15) at +1.45 eV. Within 1.5 eV of the Fermi level it is lowest (0.15) at +0.35 eV.", "The remaining notes are on the crystal's structure and ground state.", "The magnetic order is undecided, since the lowest states are too close to rank with confidence."]}, "run_times": {"this_property": ["Our DFT code, r²SCAN single point with density of states (16 atoms, 128 k-points, 840-point k-mesh for the density of states, spin-polarised): 2.1 min on 16 vCPUs (AMD EPYC)."]}}